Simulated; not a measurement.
{"title": "In in place of Ga, by its depth in H-covered GaN(000-1)", "sort": "surface segregation", "process": "epitaxy on GaN from the vapour, or its doping, pretreatment or contamination", "equation": "In (deep) + Ga (shallow) → In (shallow) + Ga (deep)", "surface": "H-covered GaN(000-1): the face that ends in N. Three top atoms in four bear H.", "series": [{"series": "surface segregation, as the face changes (dopant: In; its sublattice: cation sites; crystal: GaN; cover: H)", "what_changes": "the face", "here": "(000-1), with one top atom in four uncovered"}, {"series": "surface segregation, as the dopant changes (its sublattice: cation sites; crystal: GaN; face: (000-1); cover: H; with one top atom in four uncovered)", "what_changes": "the dopant", "here": "In"}, {"series": "surface segregation, as the crystal changes (dopant: In; its sublattice: cation sites; face: (000-1); cover: H; with one top atom in four uncovered)", "what_changes": "the crystal", "here": "GaN"}], "method": {"slab": "The slab has 10 atomic layers, and was built at the bulk's r²SCAN+rVV10 lattice constants. Its lowest two layers are held, as is the underside's ending of H on three dangling bonds in four and NH₃ on the fourth. The top's reconstruction and cover were chosen, and weren't tested against others. The dopant was relaxed from the lattice's sites. No other form, such as an interstitial, was searched for. For this record DFT relaxed all but the 45 held atoms of the slab's 150 (Ga₅₉InN₆₃H₂₇), in a periodic cell of 11.01 by 11.01 Å at 120° (1.05 nm²) that is 27.5 Å high.", "dft": "Plane-wave PAW DFT in our DFT code, with a cutoff of 510 eV (around which the plane waves fade out), a 2×2 mesh of k-points shifted from Γ by 0.5 and 0.5 of a step, Gaussian smearing of 0.02 eV and a dipole correction. Structures were converged on r²SCAN+rVV10's own forces, to 0.03 eV/Å unless a doubt says otherwise, by our optimiser, in which a learned potential only chooses the next point. Each energy is then a single point with a search for lower electronic states, magnetic ones included. The values in HSE06-D3(BJ), rev-vdW-DF2, RPBE and ωB97M-V are such single points on r²SCAN+rVV10's structures, and not those methods' own minima or saddles. RPBE has no dispersion term, so can put a state that dispersion binds, as it does a large adsorbed molecule, far too high.", "search": "Each slab was relaxed by DFT from the built lattice, with no search for rebuilt forms, so a lower form may exist."}, "known_errors": ["This sort of step missed our check against measurements. Against 6 measured segregation enthalpies on Si(001) and Ge(001), r²SCAN+rVV10 was off by 0.29 eV on average (53% of their mean size), and too low in 4. On the same structures the error was 0.30 eV (53%) in HSE06-D3(BJ), 0.26 eV (47%) in rev-vdW-DF2, 0.28 eV (51%) in RPBE. Of 9 differences over 0.3 eV between those cases, r²SCAN+rVV10 had the right sign in 8, and was off by 0.39 eV (72%) on average. The references are all one laboratory's, from growth that may not have reached equilibrium, and no compound was checked.", "On our structures, mostly of non-metals, VASP's single points repeated 133 of r²SCAN+rVV10's barriers to 0.008 eV on average (1% of their mean size), and 159 reaction energies to 0.012 eV (1%). A finer k-mesh moved such values by under 0.01 eV on average (under 1%), and by 0.17 eV at most.", "Segregation energies can depend more on the k-mesh than that average, where the dopant gives a carrier. A dopant can also give its carrier to the surface's own states, and its energy then needn't have levelled off by the deep reference's layer.", "Energies are electronic ones, extrapolated to no smearing, with no zero-point, thermal or entropy terms and no spin–orbit coupling. They hold for this slab and coverage, and the slab's size wasn't varied for this case."], "values": [{"quantity": "segregation energy to the second atomic layer", "definition": "The neutral slab's energy with the In atom there, less that with it in the sixth atomic layer, so it's negative where the shallower site is favoured. There is one In atom to 105 Å² of the face, so neither state is the dilute bulk's. Where a layer has several such sites, the lowest counts.", "eV": {"r²SCAN+rVV10": -0.06, "HSE06-D3(BJ)": -0.04, "rev-vdW-DF2": -0.05, "RPBE": -0.06, "ωB97M-V": -0.06}, "agreement": "The slab's 4 methods with dispersion agree on the sign, and span 0.02 eV. RPBE, without dispersion, has the same sign as r²SCAN+rVV10."}, {"quantity": "segregation energy to the fourth atomic layer", "definition": "As for the value before, at this site.", "eV": {"r²SCAN+rVV10": -0.08, "HSE06-D3(BJ)": -0.07, "rev-vdW-DF2": -0.07, "RPBE": -0.05, "ωB97M-V": -0.08}, "agreement": "The slab's 4 methods with dispersion agree on the sign, and span 0.01 eV. RPBE, without dispersion, has the same sign as r²SCAN+rVV10."}], "states": {"about": "All of these are r²SCAN+rVV10's, unless a key names another method. An atom's number is its place in the cell, and a bonded neighbour is any atom within about 1.3 times the sum of the covalent radii, which at a saddle can be a mere contact. A slab's gap and edges are those of the whole thin slab at its k-points, surface states and underside included, so they aren't the material's own. Those points omit Γ, so they can overstate even the slab's gap, and serve only to compare states. The dipole is the whole cell's, and is positive where its positive end is on top.", "each": [{"state": "In in the second atomic layer", "formula": "Ga₅₉InN₆₃H₂₇", "forms_relaxed_by_dft": 2, "bonded_neighbours_Å": {"In18": "N5 2.11, N4 2.11, N8 2.11, N30 2.12"}, "bader_charges_e": {"In18": 1.6}, "gap_eV": {"r²SCAN+rVV10": 2.96, "HSE06-D3(BJ)": 3.69}, "band_edges_from_the_vacuum_eV": {"r²SCAN+rVV10": {"highest_filled": -4.39, "lowest_empty": -1.43}, "HSE06-D3(BJ)": {"highest_filled": -4.85, "lowest_empty": -1.16}}, "dipole_e_Å": 0.19, "positions_Å": "N4 4.68 1.42 19.34; N5 1.64 3.18 19.34; N8 4.68 4.93 19.34; In18 3.67 3.18 18.76; N30 3.67 3.18 16.64"}, {"state": "In in the fourth atomic layer", "formula": "Ga₅₉InN₆₃H₂₇", "forms_relaxed_by_dft": 2, "bonded_neighbours_Å": {"In37": "N35 2.11, N27 2.11, N25 2.11, N49 2.12"}, "bader_charges_e": {"In37": 1.58}, "gap_eV": {"r²SCAN+rVV10": 3.0, "HSE06-D3(BJ)": 3.73}, "band_edges_from_the_vacuum_eV": {"r²SCAN+rVV10": {"highest_filled": -4.39, "lowest_empty": -1.39}, "HSE06-D3(BJ)": {"highest_filled": -4.85, "lowest_empty": -1.12}}, "dipole_e_Å": 0.19, "positions_Å": "N25 3.84 0.00 16.77; N27 0.83 1.73 16.77; N35 0.83 -1.73 16.77; In37 1.83 0.00 16.10; N49 1.83 0.00 13.98"}, {"state": "In in the sixth atomic layer", "formula": "Ga₅₉InN₆₃H₂₇", "forms_relaxed_by_dft": 2, "bonded_neighbours_Å": {"In63": "N75 2.10, N49 2.10, N53 2.11, N51 2.11"}, "bader_charges_e": {"In63": 1.58}, "gap_eV": {"r²SCAN+rVV10": 3.01, "HSE06-D3(BJ)": 3.74}, "band_edges_from_the_vacuum_eV": {"r²SCAN+rVV10": {"highest_filled": -4.41, "lowest_empty": -1.4}, "HSE06-D3(BJ)": {"highest_filled": -4.87, "lowest_empty": -1.13}}, "dipole_e_Å": 0.17, "positions_Å": "N49 1.91 -0.14 14.18; N51 -1.07 1.59 14.17; N53 1.91 3.31 14.17; In63 0.92 1.59 13.48; N75 0.92 1.59 11.38"}]}, "run_times": ["r²SCAN+rVV10 relaxation in our DFT code, with the learned potential PET-MAD choosing the steps, 6 runs (150 atoms): 106 to 206 s each on 16 vCPUs (AMD EPYC 9755, AMD EPYC 9R45, Intel Xeon 6975P-C).", "r²SCAN+rVV10 single point in our DFT code, with a search for lower electronic states, 6 runs (150 atoms): 127 to 530 s each on 16 vCPUs (AMD EPYC, Intel Xeon).", "rev-vdW-DF2 single point in our DFT code, with a search for lower electronic states, 3 runs (150 atoms): 108 to 237 s each on 16 vCPUs (AMD EPYC, Intel Xeon).", "RPBE single point in our DFT code, with a search for lower electronic states, 3 runs (150 atoms): 95 to 274 s each on 16 vCPUs (AMD EPYC, Intel Xeon).", "HSE06-D3(BJ) single point in our DFT code, with a search for lower electronic states, 3 runs (150 atoms): 969 to 1,681 s each on 16 vCPUs (Intel Xeon).", "ωB97M-V single point in our DFT code, with a search for lower electronic states, 3 runs (150 atoms): 2,684 to 5,011 s each on 16 vCPUs (AMD EPYC, Intel Xeon)."]}